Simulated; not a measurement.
{"formula": "CdIn2Te4", "space_group": "I-4", "property": "refractive index and optical absorption", "method": {"name": "r²SCAN+rVV10 by independent particles, moved to HSE06's gap, without excitons, local fields, phonons or spin–orbit coupling", "program": "dft", "known_error": "In our tests on 54 crystals with direct gaps over 1.2 eV, it missed the refractive index measured below the gap by 3% on average, while Abbe numbers were about a quarter too high, and absorption near the edge was often only half the measured."}, "notes": ["If p, d or f levels of Te form a band edge, spin–orbit coupling mixes them, which can shrink the spread between polarisations.", "The onsets share the error of HSE06's gap. In our tests on 150 semiconductors to which it gave 1 to 4 eV, HSE06 missed the measured gap by 0.3 eV on average, and was up to about 1 eV too narrow in ionic ones.", "The remaining notes are on the crystal's structure and ground state.", "The gap in r²SCAN+rVV10 is typically 20 to 30% too narrow, by our tests.", "With spin–orbit coupling a gap in r²SCAN+rVV10 is usually too narrow, so it needn't be nearer the real one than the gap without."], "caution": "Some of these results are doubtful; see the notes after them.", "values": {"refractive_index_at_long_wavelengths": 2.9, "electronic_permittivity": 8.4, "refractive_index_at_589_nm": 3.43, "refractive_index_at_589_nm_by_polarisation": {"across c": 3.42, "along c": 3.44}, "birefringence_at_long_wavelengths": 0.019, "birefringence_at_589_nm": 0.022, "abbe_number": null, "onset_of_direct_absorption_at_1_per_μm_eV": 1.72, "onset_above_band_gap_eV": 0.05, "onset_of_direct_absorption_at_10_per_μm_eV": 2.52, "direct_absorption_at_589_nm_per_μm": 4.4, "efficiency_of_an_ideal_solar_cell_0.5_μm_thick_by_direct_absorption_percent": 27.1}, "structure": {"cell": {"a": 6.292, "c": 12.475}, "sites": [["Cd", "2a", 0, 0, 0], ["In", "2b", 0, 0, 0.5], ["In", "2c", 0, 0.5, 0.25], ["Te", "8g", 0.2236, 0.2721, 0.6376]], "relaxed_in": "r²SCAN+rVV10", "starting_structure": "a measured one from the Crystallography Open Database"}, "ground_state": {"method": "r²SCAN+rVV10", "program": "dft", "energy_above_hull_meV_per_atom": 0, "magnetic_order": "none"}, "notes_on_the_results": {"notes": ["Every transition is moved up by 0.33 eV, which makes the least direct gap 1.67 eV, as in HSE06. That is also its band gap.", "The transition across r²SCAN+rVV10's least direct gap, at Γ, is allowed: its Kane energy 2|p|²/m is 7.40 eV, as a mean over polarisations (11 across c and 0.00 along c). That is summed over the 2 transitions within about 0.03 eV of the lowest. Another strong transition lies only 0.14 eV higher, and isn't counted.", "Some polarisation reaches 1 per μm at 1.70 eV, and at 1.83 eV all of them do, a spread of 0.13 eV. By axis, it is first reached at 1.70 eV across c and 1.83 eV along c.", "Up to 9 eV, the mean ε₂, smoothed, has peaks of 10 at 2.9 eV and 13 at 4.6 eV.", "Light of 589 nm lies above the direct gap, so the index there is the real part of a complex one, which we haven't tested and which can change fast with the wavelength. The mean index rises by 0.5520 from 656 to 486 nm, for an Abbe number of 4.4, which doesn't count, since the crystal absorbs at or near those wavelengths.", "Sunlight (AM1.5G) offers 23.3 mA/cm² above the band gap of 1.67 eV, of which a film 500 nm thick on a mirror, with no reflection at its front, absorbs 21.5. With only the radiative loss of a perfect absorber with that gap, a film's efficiency would be 27.1%.", "Spin–orbit coupling, which is left out, narrows the least direct gap by 0.31 eV, and may move the onsets by as much. The absorption at 589 nm could then be much stronger. A solar cell's efficiency could be far from this one."]}, "run_times": {"this_property": ["HSE06 single point with band energies (7 atoms, 75 k-points, bands at 5 k-points): 33 s on 16 vCPUs (AMD EPYC).", "r²SCAN+rVV10 single point with independent-particle optics, 2 runs (7 atoms, 75 k-points): 41 s (1 k-point for the optics, 13 empty bands) and 2.8 min (43 empty bands) on 4 vCPUs (Intel Xeon 6975P-C).", "Together these used 23 vCPU-minutes."]}}